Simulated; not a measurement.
{"formula": "HoN", "space_group": "Fm-3m", "property": "relaxed structure and ground state", "method": {"name": "revPBE", "program": "our DFT code", "in_general": "The crystal is relaxed with density functional theory in our DFT code, a plane-wave PAW code, using revPBE, a GGA functional, with spin. DFT starts from a learned potential's guess (PET-MAD or PET-OMat) where that lies near the starting structure, and from the starting structure too where the guess goes far. A few collinear magnetic orders are tried wherever a moment survives, and the relaxation keeps the starting symmetry unless such an order lowers it. All this is at 0 K, for perfectly ordered crystals, without zero-point energy, spin–orbit coupling, a Hubbard U or long-range dispersion forces.", "caveats": ["Holding 4f in the core can leave false steps in formation energy against La and Lu, which keep it in the valence. We haven't measured them in revPBE. A frozen 4f shell overstates the lanthanides' contraction. In our r²SCAN tests against measured cells, insulators' volumes were typically 2% too large with Pr or Nd and 1 to 2% too small with Dy to Tm, against 0.5% too large with Y, La or Lu.", "Our PAW files hold the 4f electrons of Ho in the core, as those of a trivalent ion, so its 4f moments and levels are left out unless a method treats that shell by name."]}, "notes": ["Ho is calculated as trivalent, with its 4f electrons held in the core, so their moment and levels are left out. Its PAW file is pslibrary's, regenerated by Quantum ESPRESSO 7.5's atomic code with an added f projector that was set by agreement with VASP.", "Holding 4f in the core can leave false steps in formation energy against La and Lu, which keep it in the valence. We haven't measured them in revPBE. A frozen 4f shell overstates the lanthanides' contraction. In our r²SCAN tests against measured cells, insulators' volumes were typically 2% too large with Pr or Nd and 1 to 2% too small with Dy to Tm, against 0.5% too large with Y, La or Lu."], "values": {"volume_Å3_per_atom": 14.73, "density_g_per_cm3": 10.08, "formation_energy_eV_per_atom": -1.573, "band_gap_eV": 0.15, "least_direct_gap_eV": 0.56, "magnetic_order_without_4f_moments": "none"}, "structure": {"cell": {"a": 4.903}, "sites": [["Ho", "4a", 0, 0, 0], ["N", "4b", 0.5, 0.5, 0.5]], "relaxed_in": "revPBE", "starting_structure": "a measured one from the Crystallography Open Database", "before_relaxation": {"space_group": "Fm-3m", "cell": {"a": 4.87}, "sites": [["Ho", "4a", 0, 0, 0], ["N", "4b", 0.5, 0.5, 0.5]]}}, "measured": ["Measured at an unlisted temperature: a = 4.870 Å (Child et al., Physical Review 131, 922, 1963; COD 1537714). The relaxed volume is 2.0% larger."], "notes_on_the_results": {"notes": ["Relaxed HoN: space group Fm-3m, 2 atoms in the primitive cell, 14.73 Å³ per atom, 10.08 g/cm³", "Neighbours: Ho has 6 N at 2.45 Å and 12 Ho at 3.47 Å [HoN₆ octahedron]. N has 6 Ho at 2.45 Å.", "Formation energy: −1.573 eV per atom, from hcp Ho (space group P6_3/mmc) and N₂ molecules.", "Magnetism: no moments survive from a start with parallel spins. Ho's 4f moment is left out, since its 4f electrons are held in the core.", "Band gap (revPBE): 0.15 eV, indirect, from Γ to X. The least direct gap is 0.56 eV, at X."]}, "run_times": {"this_calculation": ["Our DFT code, revPBE single point, 5 runs (2 atoms): from 1 s (7×7×7 k-mesh, spin-polarised) to 1 s (7×7×7 k-mesh, light settings) on 4 vCPUs (AMD EPYC), summing to 5 s.", "Our DFT code, revPBE relaxation (2 atoms, 9×9×9 k-mesh, 6 steps): 2 s on 4 vCPUs (AMD EPYC).", "Our DFT code, revPBE single point with band energies, 2 runs (2 atoms, 9×9×9 k-mesh): 1 s (bands at 133 k-points) and 1 s (bands at 13 k-points) on 4 vCPUs (AMD EPYC).", "Together these used 36 vCPU-seconds."]}}